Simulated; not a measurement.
{"formula": "Mn2Ni3Si", "space_group": "P6_3/mmc", "property": "Bader charges", "method": {"name": "r²SCAN, with Bader's analysis of the density", "program": "our DFT code", "known_error": "In our tests on over 100 crystals, our DFT code's and VASP's mean charges of an element differed by 0.01 e in the median, and by about 0.3 e at most, in perchlorates, where our DFT code's match a calculation with all the electrons."}, "notes": ["A Bader charge is not an oxidation state: in a salt it's usually smaller, and in an alloy it also counts how the atoms share the space.", "Our own script averages the atoms' charges, and gives any maximum of the density on a bond between two like atoms of a non-metal or metalloid to those atoms.", "Electrons between the atoms, as in an electride, count as an atom's unless the density has a maximum there.", "The remaining notes are on the crystal's structure and ground state.", "r²SCAN can give a metal moments that are too large, or that the real one lacks, and can choose the wrong order.", "r²SCAN's large moments on Mn made several metals' volumes over 5% too large in our tests."], "structure": {"cell": {"a": 4.761, "c": 7.286}, "sites": [["Mn", "4f", "1/3", "2/3", 0.0655], ["Ni", "6h", 0.8298, 0.6596, 0.25], ["Si", "2a", 0, 0, 0]], "relaxed_in": "r²SCAN", "starting_structure": "a calculated one from the Alexandria database"}, "values": {"mean_charges_e": {"Mn": 0.75, "Ni": -0.55, "Si": 0.17}, "mean_basin_volumes_Å3": {"Mn": 11.3, "Ni": 12.3, "Si": 12.1}}, "ground_state": {"method": "r²SCAN", "program": "our DFT code", "energy_above_hull_meV_per_atom": 3, "magnetic_order": "antiferromagnetic"}, "run_times": {"this_property": ["Our DFT code, r²SCAN single point with Bader charges (12 atoms, 847 k-points, spin-polarised): 33 s on 16 vCPUs (AMD EPYC)."]}}